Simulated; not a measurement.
{"film": "amorphous In–Ga–Zn oxide (In:Ga:Zn = 2:3:1)", "defect": "an oxygen vacancy", "series": "Oxygen vacancies in amorphous In–Ga–Zn oxide (In:Ga:Zn = 2:3:1), from site to site", "method": "Plane-wave PAW DFT in our DFT code, at the one k-point (¼, ¼, ¼) and at the film's own fixed lattice. r²SCAN found the structures, with the middle of a smooth cutoff at 330 eV in the searches and then at 540 eV. HSE06, DD-PBE0 and HISS are single points at those structures, at 510 eV. DD-PBE0 has 1/ε∞ = 0.282 of exact exchange, by the film's calculated ε∞, and HISS is a double range-separated hybrid. An even number of electrons was relaxed without spin, and then tested for a lower magnetic state in r²SCAN, but in the hybrids only at saddles with a narrow gap. \"HSE06, relaxed\" is no single point, but has each structure converged again in HSE06. At each charge DFT relaxed starting structures about the site, and for a full shell that stayed there a learned potential proposed more. The lowest form at the site was taken, which needn't be the lowest in the cell. Where hops were searched, it then settled, step by step, into any lower minimum that it reaches with its electrons kept, either over less than 0.2 eV or, if that minimum is no hop away, by a way no higher than its lowest hop. Values are for the settled form unless they say otherwise. A vacancy lies at that O site of the perfect film which is left over when all O are matched to those by the least movement, so it can move while trapped electrons stay on some of the same metals. An ionised one often settles at another site, and its main level then includes that move. Annealing, which wasn't done, would let an ionised one find lower sites and the glass close up further about it, and so raise its levels. A formation energy has the Fermi level at the conduction edge, counts O from ½O₂ and H from ½H₂ at rest, and has Kumagai and Oba's correction for a charge's images. A level (q/q′) is the Fermi level at which those charges tie. Levels are counted from the same method's conduction edge in the perfect cell, with its atoms at rest, so a negative one is in the gap and a positive one in the band. That edge is at Γ, from a 2×2×2 mesh. Electrons that spread over more than a quarter of the atoms are the band's, and give no value. Atoms' shares and charges, lengths and harmonic wavenumbers are r²SCAN's. A free energy adds the ideal gas and three modes for each atom that comes or goes, and no other change in the film's vibrations or edges. To see whether the glass itself had relaxed, each full shell's form was undone, with any missing O put back in the best of up to 25 holes. A form one hop away wasn't, and may include such a gain. It's the end of one of the lowest few hops, and others may end lower. In, Ga and Zn count as bonded to O within 2.65, 2.35 and 2.5 Å, and to H within 2.45, 2.2 and 2.25. A bond to O is broken or made if it passes that by 0.15 Å on both sides. Coordinates are in Å from the O, the vacant site, the H or the middle of two H.", "film's_making": "The film is modelled by 8 cubic, periodic and stoichiometric cells of 174 atoms, with no surface and no hydrogen of their own. A learned potential cooled each from a melt, at 10 K/ps from 1,900 to 700 K, at no pressure. r²SCAN relaxed the cells to zero pressure, though a cube keeps a shear stress of about 1 GPa, and aged them: it put a vacancy (neutral, and +2) or a proton at each O, or a hydride beside each metal atom, relaxed, undid that and relaxed again, and kept any form that was over 0.04 eV lower with no O–O or metal–metal bond. A wider search can still find lower ones. A sputtered or ALD film isn't made so, and its structure may differ.", "known_errors": "At 34 sites r²SCAN's search was repeated with twice the effort and another seed. Of their 60 forms, 49 kept their energy within 0.05 eV. Seven came out lower, by up to 0.4 eV (about 30% of r²SCAN's gap), and four higher, by up to 0.75. Forms in five compositions were relaxed again in cells eight times as large, in r²SCAN at the lower cutoff and with no new search. Some bare vacancies then gave their electrons to the band, and fell by 0.4 to 1.5 eV (30% of r²SCAN's gap or more), so the small cell can hold forms that a film wouldn't. They were all three neutral ones whose filled level lay within 0.3 eV of the conduction edge, three of 13 from there to 0.7, and seven of nine at +1 within 0.6, but none of 13 deeper forms. With electrons kept at the defect, 39 levels moved by 0.05 eV (root mean square; 4% of that gap), and 81 formation energies by 0.06, but 20 others, in which more than five atoms move over 0.5 Å, by 0.18 (15%). At the same structures, 16 r²SCAN levels differed in VASP by 0.04 eV, and 40 formation energies by 0.07 (root mean squares; 3 and 5% of the gap). From each method's conduction edge, 29 levels lay on average 0.57 eV higher in r²SCAN than in the RPA with G₀W₀'s edge, and 0.40 higher in HSE06 (19 and 14% of G₀W₀'s gap). DD-PBE0's and HISS's differed from the RPA's by 2 and 5% of it (root mean squares), though their gaps are 17% wider. Where the ionised vacancy barely stays at its site, how far it settles depends on the search. ", "lab_check": "We found no measured thermodynamic level or formation energy of this defect in an amorphous film, so those and their trends with composition are unchecked. In crystalline ZnO, each method makes the vacancy deep, with no stable +1 charge, as is observed. Its filled level's depth there was 32% (1.0 eV) less than its absorption peak's energy in HSE06, which misses our bar of 0.8 eV, and 9 to 11% less in DD-PBE0 and HISS. With no bar set, 53 neutral vacancies' filled levels in amorphous InGaZnO₄ were compared with the mean optical depths of states in two sorts of transistor, which were put down to vacancies only by comparison with DFT. On average HSE06's were 17 and 31% too shallow, DD-PBE0's 36 and 13% too deep, and HISS's within 15%. HSE06's gap of amorphous InGaZnO₄ is 21% under measured ones, and DD-PBE0's and HISS's are 8 to 9% over.", "cell": {"atoms": "In24 Ga36 Zn12 O102", "side_Å": 13.04, "film's_density_g/cm³": 5.81}, "site": "cell 4, site 168 (In2Ga), an O that was chosen at random, apart from its cell's others", "that_O_in_the_perfect_film": {"its_metals_(and_how_many_O_each_has)": "Ga at 1.83 Å (4 O), In at 2.01 Å (4 O), In at 2.33 Å (6 O)", "Bader_charge_e": -1.3, "electron's_potential_energy_over_the_mean_at_O_eV": 0.05, "atoms_within_3.5_Å_xyz": "O 0.00 0.00 0.00; Ga -0.40 -1.78 0.11; In 1.56 1.00 0.79; In -2.11 0.77 -0.62; O -2.02 -1.61 -0.70; Ga 0.75 1.17 -2.42; O -2.05 1.29 1.40; O 1.66 2.05 -1.03; O -1.09 1.32 -2.33; O 0.89 -2.82 -0.57; O -0.94 -2.09 1.96; Zn -1.82 -0.23 2.48; O 1.19 -0.54 -2.98; O 3.15 -0.08 1.50"}, "cell's_gap_eV": {"r²SCAN": 1.7, "HSE06": 2.83, "DD-PBE0": 3.84, "HISS": 3.78, "HSE06, relaxed": 2.9}, "calculated_static_permittivity_in_the_correction": 12.9, "charges": [{"charge": "+2", "starting_structures": "22, of which 7 went to another place or bonding", "film's_change": {"furthest_move": "O by 1.42 Å", "move_over_0.5_Å": "6 O and 2 Ga", "bonds_broken": "2 In–O and 3 Ga–O", "bonds_made": "4 In–O and 1 Ga–O"}, "atoms_within_3.5_Å_xyz": "In 1.17 0.79 1.03; O -0.03 -1.09 1.61; Ga -0.41 -2.02 0.09; O -1.23 1.34 1.12; In -2.24 0.91 -0.68; O 1.55 1.81 -0.83; O -1.99 -1.61 -0.62; O -1.02 1.12 -2.27; Ga 0.83 1.15 -2.45; Zn -1.63 -0.02 2.48; O 0.85 -2.86 -0.78; O 1.26 -0.55 -3.01; O 2.98 -0.18 1.45", "formation_energy_eV": {"r²SCAN": 4.3, "HSE06": 4.53, "DD-PBE0": 5.42, "HISS": 5.49, "HSE06, relaxed": 4.57}, "of_which_the_images'_correction_in_r²SCAN_eV": 0.4, "a_lower_form_one_hop_away": {"hop": "the vacancy moves", "barrier_in_r²SCAN_eV": 0.31, "formation_energy_eV": {"r²SCAN": 3.91, "HSE06": 4.1, "DD-PBE0": 4.96, "HISS": 4.95, "HSE06, relaxed": 4.18}}}, {"charge": "+1", "starting_structures": "4", "trapped_electrons": {"of_the_highest_filled_level": "Ga with 3 O has 19% (and gains 0.35 e), In with 4 O has 18% (and gains 0.32 e)", "closest_of_those_metals": "Ga–In at 3.09 Å, against 3.47 in the perfect film"}, "film's_change": {"furthest_move": "O by 0.82 Å", "move_over_0.5_Å": "1 O", "bonds_made": "1 In–O"}, "trapped_electrons'_Kohn–Sham_level_eV": {"r²SCAN": -1.42, "HSE06": -2.1, "DD-PBE0": -3.04, "HISS": -2.78, "HSE06, relaxed": -2.13}, "formation_energy_eV": {"r²SCAN": 3.93, "HSE06": 4.1, "DD-PBE0": 4.63, "HISS": 5.02, "HSE06, relaxed": 4.13}, "of_which_the_images'_correction_in_r²SCAN_eV": 0.13}, {"charge": "0", "starting_structures": "33", "trapped_electrons": {"of_the_highest_filled_level": "In with 3 O has 17% (and gains 0.59 e), Ga with 3 O has 15% (and gains 0.56 e)", "closest_of_those_metals": "In–Ga at 2.71 Å, against 3.47 in the perfect film"}, "film's_change": {"furthest_move": "In by 0.42 Å"}, "atoms_within_3.5_Å_xyz": "Ga -0.20 -1.51 0.23; In 1.28 0.67 0.82; O -1.87 -1.41 -0.61; O -1.69 1.27 1.26; In -2.26 0.83 -0.70; O 1.59 1.92 -0.95; O -1.05 1.24 -2.30; Ga 0.79 1.19 -2.46; O 0.80 -2.78 -0.62; O -0.89 -2.05 2.01; Zn -1.81 -0.19 2.48; O 1.24 -0.52 -2.99; O 3.18 -0.04 1.42", "trapped_electrons'_Kohn–Sham_level_eV": {"r²SCAN": -1.39, "HSE06": -2.13, "DD-PBE0": -3.06, "HISS": -2.79, "HSE06, relaxed": -2.16}, "formation_energy_eV": {"r²SCAN": 2.84, "HSE06": 2.63, "DD-PBE0": 2.69, "HISS": 3.02, "HSE06, relaxed": 2.63}}], "level_(+2/0)_from_the_conduction_edge_eV": {"r²SCAN": -0.73, "HSE06": -0.95, "DD-PBE0": -1.37, "HISS": -1.23, "HSE06, relaxed": -0.97}, "that_level_with_the_lower_forms_one_hop_away_eV": {"r²SCAN": -0.53, "HSE06": -0.74, "DD-PBE0": -1.14, "HISS": -0.96, "HSE06, relaxed": -0.78}, "stable_charge_at_the_conduction_edge,_before_any_hop": {"r²SCAN": "0", "HSE06": "0", "DD-PBE0": "0", "HISS": "0", "HSE06, relaxed": "0"}, "those_methods_agree_on_it": true, "levels_with_every_charge_at_the_chosen_site_eV": {"(+2/+1)": {"r²SCAN": -0.37, "HSE06": -0.43, "DD-PBE0": -0.8, "HISS": -0.47, "HSE06, relaxed": -0.43}, "(+1/0)": {"r²SCAN": -1.09, "HSE06": -1.47, "DD-PBE0": -1.94, "HISS": -1.99, "HSE06, relaxed": -1.51}}, "correlation_energy_U_there,_the_second_electron's_level_less_the_first's_eV": {"r²SCAN": -0.72, "HSE06": -1.04, "DD-PBE0": -1.14, "HISS": -1.52, "HSE06, relaxed": -1.07}, "notes": ["At charge +2, the film doesn't go back once the defect is undone, but in r²SCAN stays 0.07 eV over where it began.", "At charge +1, the program warns of unconfirmed_state in HSE06 and DD-PBE0."], "note_on_the_runs": "A run of rough relaxations has up to four, with the time of all and the steps of the longest.", "run_times": ["rough r²SCAN relaxations of a search, in our DFT code, 23 runs (173 to 174 atoms): 39 to 490 s each on 8 vCPUs (AMD EPYC, Intel Xeon).", "relaxations with a learned potential, and not DFT, 2 runs (173 atoms): 3 to 5 s each on one shared H100.", "r²SCAN relaxation and single point, in our DFT code, 4 runs (173 to 174 atoms): 212 to 573 s each on 8 vCPUs (AMD EPYC, Intel Xeon).", "single points in HSE06, DD-PBE0, HISS, with the search for lower states, in our DFT code, 3 runs (173 atoms): 47 to 180 s each on one H100.", "HSE06 relaxation and single point, in our DFT code, 3 runs (173 atoms): 26 to 71 s each on one H100.", "rough r²SCAN relaxations of a search, in our DFT code, 4 runs (173 atoms): 212 to 601 s each on 4 vCPUs (AMD EPYC, Intel Xeon).", "the molecule O₂ in each method, in our DFT code (2 atoms): 42 s on one H200.", "r²SCAN force constants by finite differences, in our DFT code (174 atoms): 239 s on 8 vCPUs (AMD EPYC).", "rough r²SCAN relaxations of a search, in our DFT code (174 atoms): 9 s on one H200.", "r²SCAN relaxation and single point, in our DFT code (174 atoms): 19 s on one H200.", "single points in HSE06, DD-PBE0, HISS, with the search for lower states, in our DFT code (174 atoms): 41 s on one H200.", "HSE06 relaxation and single point, in our DFT code (174 atoms): 30 s on one H200.", "single points in r²SCAN, HSE06, DD-PBE0, HISS, with the search for lower states, in our DFT code (174 atoms): 136 s on one H200.", "single points in HSE06, with the search for lower states, in our DFT code (174 atoms): 39 s on one H200."]}